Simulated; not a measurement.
{"formula": "MgIn4Sn", "space_group": "P-6m2", "property": "plasma frequency and Fermi velocity", "method": {"name": "r²SCAN", "program": "The DFT code and BoltzTraP2 26.3.1", "known_error": "In our tests on 28 metals, its plasma frequencies missed the measured ones by 13% in the median and were mostly too high, most of all in the magnets Fe and FeSn, at 1.7 and 2.6 times the measured."}, "notes": ["BoltzTraP2 interpolated the bands from 1897 irreducible k-points. The sums over the Fermi surface are at 300 K, without spin–orbit coupling. The plasma frequency is Drude's, unscreened. All electrons are taken to have one mean free path λ, which isn't calculated. Correlations that make electrons heavier are left out.", "The remaining notes are on the crystal's structure and ground state.", "r²SCAN puts grey tin, the reference for Sn, about 0.1 eV per atom too far below white tin, the metal (against the real difference in Mehl et al., arXiv:2010.07168). So a metal's formation energy can be about 0.1 eV too high for each Sn atom, as our fit to measured intermetallics also finds, with a wide scatter. That changes its energy above the hull only where elemental Sn is a competing phase."], "caution": "The crystal's structure or ground state is in some doubt; see the notes after the results.", "values": {"plasma_frequency_eV": 8.51, "rms_fermi_velocity_1e5_m_per_s": 12.3, "resistivity_times_mean_free_path_1e-16_ohm_m2": 8.86, "lowest_plasma_frequency_eV": 8.47, "highest_plasma_frequency_eV": 8.58, "resistivity_times_mean_free_path_along_best_axis_1e-16_ohm_m2": 8.76, "resistivity_times_mean_free_path_along_worst_axis_1e-16_ohm_m2": 8.91}, "structure": {"cell": {"a": 3.349, "c": 15.763}, "sites": [["Mg", "1a", 0, 0, 0], ["In", "2g", 0, 0, 0.3257], ["In", "2h", "1/3", "2/3", 0.1562], ["Sn", "1d", "1/3", "2/3", 0.5]], "relaxed_in": "r²SCAN", "starting_structure": "a calculated one, made by putting other elements into a structure from the Materials Project or the Crystallography Open Database and relaxing it with the learned potential PET-OMat"}, "ground_state": {"method": "r²SCAN", "program": "dft", "energy_above_hull_meV_per_atom": 108, "magnetic_order": "none"}, "notes_on_the_results": {"notes": ["The plasma frequency is 8.47 eV in the ab plane and 8.58 along c, with a root mean square of 8.51. On their own k-mesh, these sums have 0.47 states per eV and atom at the Fermi level.", "The resistivity times λ is 8.91 × 10⁻¹⁶ Ω m² in the ab plane and 8.76 along c, with a harmonic mean of 8.86.", "The remaining notes are on the crystal's structure and ground state.", "Another structure of this formula, one from Alexandria in space group C2/c, lies 37 meV per atom below the crystal."]}, "run_times": {"this_property": ["r²SCAN single point with band energies, 2 runs (6 atoms, 432 k-points): 13 s (bands at 48 k-points) and 21 s (bands at 132 k-points) on 4 vCPUs (AMD EPYC).", "r²SCAN single point with band energies, 7 runs (6 atoms, 432 k-points): from 10 s (bands at 300 k-points) to 32 s (bands at 1,897 k-points) on 16 vCPUs (AMD EPYC), summing to 1.8 min.", "BoltzTraP2, band interpolation and Boltzmann transport, 5 runs (6 atoms): from 20 s (8 bands, 132 irreducible k-points) to 61 s (8 bands, 1,897 irreducible k-points) on 4 vCPUs (AMD EPYC), summing to 2.7 min.", "Together these used 42 vCPU-minutes."]}}